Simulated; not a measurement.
{"formula": "Ba3SrPo4", "space_group": "Cmmm", "property": "Bader charges", "method": {"name": "r²SCAN+rVV10, with Bader's analysis of the density", "program": "our DFT code", "known_error": "In our tests on over 100 crystals, our DFT code's and VASP's mean charges of an element differed by 0.01 e in the median, and by about 0.3 e at most, in perchlorates, where our DFT code's match a calculation with all the electrons."}, "notes": ["A Bader charge is not an oxidation state: in a salt it's usually smaller, and in an alloy it also counts how the atoms share the space.", "Our own script averages the atoms' charges, and gives any maximum of the density on a bond between two like atoms of a non-metal or metalloid to those atoms.", "The values leave out spin–orbit coupling.", "The remaining notes are on the crystal's structure and ground state.", "Nearly all the compounds of Po from which the hull is built are copies of like elements' compounds, so a missing competing phase is likelier than usual.", "Without spin–orbit coupling, the gap in r²SCAN+rVV10 of a compound of Pb, Bi or Po can be far wider than the real one, as it is in PbTe and Bi₂Te₃.", "With spin–orbit coupling a gap in r²SCAN+rVV10 is usually too narrow, so it needn't be nearer the real one than the gap without."], "structure": {"cell": {"a": 9.995, "b": 14.135, "c": 4.997}, "sites": [["Ba", "2a", 0, 0, 0], ["Ba", "4f", 0.25, 0.25, 0.5], ["Sr", "2b", 0.5, 0, 0], ["Po", "4h", 0.2582, 0, 0.5], ["Po", "4i", 0, 0.2541, 0]], "relaxed_in": "r²SCAN+rVV10", "starting_structure": "a guess, made by putting other elements into another crystal's structure, with its cell estimated from like compounds, by learned potentials and a fit to DFT's volumes"}, "values": {"mean_charges_e": {"Ba": 1.37, "Sr": 1.48, "Po": -1.4}, "mean_basin_volumes_Å3": {"Ba": 30.2, "Sr": 22.3, "Po": 60.0}}, "ground_state": {"method": "r²SCAN+rVV10", "program": "our DFT code", "energy_above_hull_meV_per_atom": 8, "magnetic_order": "none"}, "run_times": {"this_property": ["Our DFT code, r²SCAN+rVV10 single point with Bader charges (8 atoms, 120 k-points): 39 s on 4 vCPUs (Intel Xeon)."]}}